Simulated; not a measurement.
{"formula": "KZn4P3", "space_group": "R-3m", "property": "point defect", "of": {"defect": "Zn vacancy", "site": ["Zn", "6c", 0, 0, 0.1964]}, "method": {"name": "r²SCAN supercell at one k-point, searched from several starting structures in PBEsol, corrected for its size, and set against HSE06's band edges", "program": "VASP 6.6.1, with our DFT code for the band edges and the permittivity, and pydefect 0.10.1 for the correction"}, "notes": ["At a charge of 0 or above, the vacancy's holes can bond the anions around it in many ways. So further starting structures brought those anions together, or moved one towards the empty site. The most promising new structures, if any, were also relaxed in r²SCAN, and count where it finds them clearly lower. A still lower one isn't ruled out.", "Only the nearest neighbours are listed, so longer bonds may be left out."], "caution": "Some of these results are doubtful; see the notes after them.", "values": {"host_band_gap_eV": 1.2, "stable_charges": [0, -2], "transition_levels": [{"charges": "0/-2", "above_valence_band_eV": 0.3, "below_conduction_band_eV": 0.9}], "formation_energy_with_fermi_level_at_valence_band_top_eV": {"+2": 1.29, "0": 0.79, "-2": 1.39}, "formation_energy_with_fermi_level_in_mid_gap_eV": 0.19, "growth_for_these_energies": {"favours_the_defect": "most", "chemical_potentials_from_elements_at_0_K_eV": {"Zn": -0.26}, "in_equilibrium_with": ["solid ZnP₂ from the Materials Project", "solid KZnP from the Materials Project"]}, "opposite_growth": {"chemical_potentials_from_elements_at_0_K_eV": {"Zn": -0.02}, "in_equilibrium_with": ["solid Zn₃P₂ from the Materials Project", "solid KZn₁₃ from the Materials Project"], "adds_to_formation_energy_eV": 0.24}}, "structure": {"cell": {"a": 4.015, "c": 34.23}, "sites": [["K", "3a", 0, 0, 0], ["Zn", "6c", 0, 0, 0.1964], ["Zn", "6c", 0, 0, 0.4134], ["P", "3b", 0, 0, 0.5], ["P", "6c", 0, 0, 0.265]], "relaxed_in": "r²SCAN", "starting_structure": "a measured one from the Crystallography Open Database"}, "ground_state": {"method": "r²SCAN", "program": "our DFT code", "energy_above_hull_meV_per_atom": 0, "magnetic_order": "none"}, "notes_on_the_results": {"notes": ["Charges from +2 to −2 were calculated, in a supercell of 56 atoms whose images lie 10.6 Å apart. There, at one mean-value k-point, away from Γ, VASP relaxed 25 defect structures with PBEsol, and then, with r²SCAN, the best at each charge that the defect held. A relaxation stops, often at its first step in the second functional, once it is predicted to gain under 4 meV more in the first or 8 meV in the second, and that gain is counted. One that runs out of steps may have up to 50 meV left. The size correction (after Kumagai and Oba) uses a static permittivity of 18 to 29 by axis. Of two sites it is on the one that is lowest at a charge of −2, by 1.57 eV in PBEsol. Its other charges were started only there, and on another site its levels may differ.", "Aligned by the mean electrostatic potential, HSE06's valence-band top lies 0.28 eV below r²SCAN's, and its conduction-band bottom 0.18 eV above r²SCAN's, whose gap is 0.73 eV with the supercell's settings. Unless it is said below, a deep level stays put while those edges move, so its depth changes by that edge's shift.", "The level (0/−2) takes more than one electron at once (negative U), and there the charge −1 lies 0.26 eV higher by a hydrogen-like estimate. No positive state was found to be stable in the gap (though the crossing (+2/0) lies only 0.25 eV inside the valence band).", "At a charge of −2, its 4 nearest P (at first 2.35 to 2.53 Å away) move about 0.05 Å outwards. At a charge of 0, one P atom nearby moves 1.0 Å towards the site, and then has 1 P at 2.26 Å and 5 Zn at 2.43 to 2.68 Å, while one other P atom moves 0.9 Å towards the site.", "At a charge of +2 it or the atoms near it can rearrange, but the best such structure that was found misses being stable by 0.50 eV where it comes nearest: one P atom nearby moves 1.4 Å towards the site, and then has 2 P at 2.29 Å and 3 Zn at 2.45 to 2.65 Å, while 2 other P atoms move 0.7 to 0.8 Å towards the site.", "With the Fermi level at the valence-band top, the formation energy is 2.29 eV at a charge of +1. By these runs that charge is never stable, and in a larger cell the defect may not keep it.", "With the Fermi level less than 0.50 eV below the conduction-band bottom its energy is below zero, so it would form until it had pushed the Fermi level back.", "The remaining notes are on the crystal's structure and ground state.", "Learned potentials relaxed some other structures of this formula and put them higher, and DFT didn't calculate them, so one may still be lower.", "At its size, the gap in r²SCAN is typically 20 to 40% too narrow, by our tests, and can be under half the real one."], "on_the_method": {"known_error": "This sort of defect wasn't checked systematically, but donors' levels deeper than 0.1 eV were 0.4 eV from measured ones on average, and anion vacancies' 0.6 eV; formation energies were 0.5 eV off for Schottky and Frenkel pairs, nearly all in halides, and a like calculation of neutral oxygen vacancies was 0.8 eV off."}}, "run_times": {"this_property": ["Our DFT code, r²SCAN single point (8 atoms, 100 k-points): 7 s on 4 vCPUs (Intel Xeon).", "Our DFT code, HSE06 single point with band energies (8 atoms, 98 k-points, bands at 1 k-point): 18 s on 16 vCPUs (AMD EPYC).", "Our DFT code, r²SCAN single point with band energies (8 atoms, 98 k-points, bands at 4 k-points): 7 s on 4 vCPUs (Intel Xeon).", "Our DFT code, r²SCAN DFPT Γ-point phonons, permittivity and Born charges with their ground state (8 atoms, 169 k-points, 512-point k-mesh for the density and further k-points of its own for the field's response): 2.1 min on 16 vCPUs (Intel Xeon).", "pydefect, finite-size charge corrections, 21 runs: 1 to 4 s each on 4 vCPUs, summing to 57 s.", "Its runs, timed or not, include those on the perfect crystal, and any on an element, but not those behind its hull of competing phases."]}}